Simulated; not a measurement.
{"formula": "Ba7Ir12B12", "space_group": "R-3m", "property": "pair of antisites", "of": {"defect": "B and Ir on each other's sites", "charge": 0}, "method": {"name": "r²SCAN supercell, relaxed in a fixed cell", "program": "dft", "known_error": "It wasn't checked against measurement; in our tests larger cells changed it by up to 0.52 eV, and may change it by more where the two atoms aren't neighbours or leave their sites."}, "notes": ["Two nearby atoms of unlike elements, from among B, Ba and Ir, were exchanged in a ferromagnetic supercell of 62 atoms that repeats every 10.5 Å, and all atoms were relaxed in the fixed cell.", "An element's sites are numbered in the order in which the structure lists them.", "The values leave out spin–orbit coupling.", "The remaining notes are on the crystal's structure and ground state.", "r²SCAN can give a metal moments that are too large, or that the real one lacks, and can choose the wrong order."], "caution": "The crystal's structure or ground state is in some doubt; see the notes after the results.", "values": {"energy_to_exchange_two_nearby_atoms_eV": 2.52}, "structure": {"cell": {"a": 15.334, "c": 8.385}, "sites": [["Ba", "3a", 0, 0, 0], ["Ba", "18h", 0.1014, 0.8986, 0.6909], ["Ir", "18g", 0.3305, 0, 0.5], ["Ir", "18h", 0.1266, 0.8734, 0.1378], ["B", "18f", 0.2272, 0, 0], ["B", "18f", 0.4404, 0, 0]], "relaxed_in": "r²SCAN", "starting_structure": "a measured one from the Crystallography Open Database"}, "ground_state": {"method": "r²SCAN", "program": "dft", "energy_above_hull_meV_per_atom": 0, "magnetic_order": "ferromagnetic", "kind_of_order_is_decided_in_this_method": false}, "notes_on_the_results": {"notes": ["The cheapest pair that stays exchanged is B2–Ir2 (2.16 Å), whose exchange takes 2.52 eV.", "The mean distance to the atoms that were nearest to each site goes from 1.83 to 2.03 Å with Ir on B2's site (1 B) and from 2.14 to 2.16 Å with B on Ir2's site (3 B and 1 Ir, which end at 1.64 to 3.21 Å). Those atoms are each site's nearest before the swap, and needn't be so afterwards. The distances that shorten by 0.4 Å or more, to under 3.6 Å, are 1 B–Ir from 2.77 to 2.19 Å, 1 B–B from 2.12 to 1.64 Å, 1 B–Ba from 3.40 to 2.95 Å, 1 B–Ir from 3.24 to 2.65 Å, 1 B–Ir from 3.79 to 3.32 Å and 1 B–Ir from 4.10 to 3.58 Å. In all, 1 B and 1 Ir move by 0.9 Å.", "One Ba lies 6.8 Å away, about as far as the supercell reaches, yet its bond to one B, which is 4.6 Å from the defect, goes from 3.48 to 3.27 Å. So the distortion may be that of the defect and its copies together, and a lone one's may differ. A learned potential (PET-OMat) finds that B2–Ir2 (2.16 Å) goes back, so DFT started that pair from the undistorted crystal. Also relaxed: B1–Ir2 (2.12 Å), 0.05 eV higher; Ba1–Ir2 (6.76 Å), 1.31 eV higher; B2–Ir2 (4.35 Å), 2.44 eV higher. Part of that comparison is only on the relaxation's coarser k-points. B2–Ba2 (3.58 Å), Ba1–Ir2 (3.56 Å), B1–Ba1 (3.48 Å), B2–Ba2 (3.40 Å), Ba2–Ir2 (3.11 Å), Ba2–Ir2 (3.40 Å), B1–Ba2 (3.14 Å), Ba2–Ir1 (3.44 Å) and another Ba1–Ir2 (3.56 Å) don't count, since on relaxing one of the two atoms goes back to its own site. Further pairs were relaxed only with that potential, which puts B2–Ir1 (2.14 Å), B1–Ir1 (2.16 Å), Ba2–Ir2 (3.81 Å) and 6 more higher, though it can misrank them.", "The remaining notes are on the crystal's structure and ground state.", "The magnetic order is undecided, since no order with opposed spins was tried."]}, "run_times": {"this_property": ["The learned potential PET-OMat, relaxations of a supercell with an antisite pair, 2 runs (62 atoms): 60 s (6 defect positions) and 94 s (16 defect positions) on 16 vCPUs (AMD EPYC).", "r²SCAN relaxation in a fixed cell, 15 runs (62 atoms, 3×3×3 k-mesh, spin-polarised): from 1.8 min (2 steps) to 15 min (29 steps) on 16 vCPUs (AMD EPYC), summing to 2.0 h.", "r²SCAN single point, 37 runs (spin-polarised): from 30 s (31 atoms, 54 k-points) to 14 min (62 atoms, 128 k-points) on 16 vCPUs (AMD EPYC), summing to 2.6 h.", "Together these used 74 vCPU-hours.", "Its runs, timed or not, include those on the perfect crystal."]}}